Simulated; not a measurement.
{"formula": "FeTiNbO6", "space_group": "P4_2nm", "property": "altermagnetism and spin splitting", "method": {"name": "r²SCAN+U (U = 2.5 eV on Fe and 1.4 eV on Ti)", "program": "dft", "known_error": "Its classing of a given order agreed with a second analysis for all 137 antiferromagnets in our tests, so it is as sure as the calculated order and structure."}, "notes": ["These values belong to the calculated collinear order, which may well not be the real one, and another order would have others.", "In the calculated order, spins are opposed in half of the Fe–Fe pairs at 4.66 Å and in half at 5.60 Å. The real crystal's pattern can be another.", "The remaining notes are on the crystal's structure and ground state.", "In our tests on oxides, the gap in r²SCAN with a U missed measured ones by 0.5 eV on average, and was about as often too wide as too narrow.", "r²SCAN+U can choose the wrong magnetic order, or give one to a crystal that really has none."], "structure": {"cell": {"a": 4.657, "c": 9.05}, "sites": [["Fe", "2a", 0, 0, 0], ["Ti", "2a", 0, 0, 0.3319], ["Nb", "2a", 0, 0, 0.6661], ["O", "4c", 0.1928, 0.1928, 0.4973], ["O", "4c", 0.1966, 0.1966, 0.1695], ["O", "4c", 0.2003, 0.2003, 0.8284]], "relaxed_in": "r²SCAN+U (U = 2.5 eV on Fe and 1.4 eV on Ti)", "starting_structure": "a calculated one from the Materials Project"}, "values": {"is_altermagnet": false, "largest_spin_moment_within_a_sphere_μB": 4.01, "best_other_order_less_best_altermagnet_meV_per_magnetic_atom": -9.3}, "ground_state": {"method": "r²SCAN+U", "program": "dft", "energy_above_hull_meV_per_atom": 23, "magnetic_order": "antiferromagnetic"}, "notes_on_the_results": {"notes": ["It isn't an altermagnet, since a translation takes one spin's atoms to the other's, which makes the two spins' bands the same at every k-point. Of the orders that were searched, the best altermagnet lies 9.3 meV per Fe higher. That compares the best order of each sort on the structure and k-points of the search's rougher runs, and so leaves out what each gains by relaxing."]}}